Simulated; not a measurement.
{"formula": "BaCaFe4O7", "space_group": "Cc", "property": "lattice thermal conductivity", "of": {"temperature_K": 600}, "method": {"name": "the phonons' Boltzmann equation with three-phonon, four-phonon and isotope scattering but none by spins, and wave-like tunnelling between branches, on forces from r²SCAN+U", "program": "The DFT code, phono3py 4.13 and FourPhonon 1.3, with our own scripts for the force constants", "known_error": "In our tests near 300 K, some in PBEsol, crystals that were too anharmonic for this method or had imaginary modes came out at 0.3 to 4 times the measured value."}, "notes": ["The crystal is taken as perfectly ordered, and any mixing of its elements on one kind of site, as in a solid solution, would usually lower the conductivity, and greatly if their masses differ widely.", "The forces are those of the antiferromagnetic state that was calculated, at 0 K. Heat that the spins carry is left out, and so is their scattering of phonons. That scattering would lower the lattice's part, above all where the spins are disordered. In our test at 300 K, MnF₂, MnO and MnTe, and NiO and Fe₂O₃ with a U, came out at 0.7 to 1.4 times their measured conductivities, but Cr₂O₃ at 3.4 times.", "An element's sites are numbered in the order in which the structure lists them.", "Wavevectors q are in the reciprocal axes of the conventional cell.", "The remaining notes are on the crystal's structure and ground state.", "In our tests on oxides, the gap in r²SCAN with a U missed measured ones by 0.5 eV on average, and was about as often too wide as too narrow.", "r²SCAN+U can choose the wrong magnetic order, or give one to a crystal that really has none.", "With a U, an order of the d orbitals can distort a crystal far more than it really does."], "caution": "Some of these results are doubtful; see the notes after them.", "values": {"conductivity_W_per_m_K": null}, "structure": {"cell": {"a": 6.433, "b": 10.957, "c": 10.348, "beta": 91.28}, "sites": [["Ba", "4a", 0, 0.1693, 0], ["Ca", "4a", 0.0056, 0.1697, 0.624], ["Fe", "4a", 0.0089, 0.4933, 0.5615], ["Fe", "4a", 0.2656, 0.0868, 0.3144], ["Fe", "4a", 0.2804, 0.4255, 0.8165], ["Fe", "4a", 0.4738, 0.1828, 0.809], ["O", "4a", 0.002, 0.5, 0.2454], ["O", "4a", 0.0421, 0.0166, 0.7771], ["O", "4a", 0.2453, 0.2444, 0.2493], ["O", "4a", 0.269, 0.4592, 0.0025], ["O", "4a", 0.277, 0.2822, 0.7117], ["O", "4a", 0.3046, 0.1023, 0.495], ["O", "4a", 0.4302, 0.1578, 0.9912]], "relaxed_in": "r²SCAN+U (U = 2.5 eV on Fe)", "starting_structure": "a calculated one from the Open Quantum Materials Database"}, "ground_state": {"method": "r²SCAN+U", "program": "dft", "energy_above_hull_meV_per_atom": 23, "magnetic_order": "antiferromagnetic"}, "notes_on_the_results": {"notes": ["Those differ slightly, which adds to the error of any difference between the runs, and can by itself fail a check.", "The conductivity isn't settled, since in displacements as large as thermal motion's at 600 K the cubic forces are 30.2% of the harmonic ones, and we trust force constants of the lattice at rest only up to 30%. The fitted force constants give no imaginary phonon.", "Its phonons' widths are on average 17.8% of their frequencies, counting none as over 100%, where we trust this perturbation theory only up to 8%. Without four-phonon scattering, whose calculated rates are unsure once they are so high, the mean width would be 10.4%. The solution itself came to 0.84 W/(m K), as a mean over directions. That and the figures below may be far off, and count as no values. In our tests, crystals that were too anharmonic mostly came out at 0.4 to 0.9 times their measured conductivities, but CuI at 4 times. The force constants were fitted to the forces in 70 randomly displaced supercells, with Born charges found by perturbation theory with PBEsol+U, on the crystal as relaxed in that, with a U of 3.5 eV on Fe.", "By direction, the solution came to 0.86 W/(m K) along a, 0.80 along b and 0.86 along c, and its principal values are 0.80, 0.80 and 0.92. The lowest lies along b.", "The heat capacity is 2.78 MJ/(m³ K). In displacements as large as classical thermal motion's, the cubic forces are 30% of the harmonic ones. The strongest bonds set that figure, which says little of a loosely held atom. Over all the modes, most of which carry little heat, the phonons' widths are on average 17.8% of their frequencies, and would be 10.4% without four-phonon scattering. Four-phonon collisions make 33% of the scattering of those that carry the heat.", "Half of the heat is carried by phonons below 41 cm⁻¹, and nine tenths below 336, in a spectrum that reaches 673. Half is carried by free paths of over 2.3 nm, in modes that hold 0.36% of the heat capacity. Half is carried by phonons that are faster than 2.2 km/s, and half by those that live longer than 1.1 ps. These medians follow whichever modes still carry the heat, so more scattering can raise them.", "By frequency, in steps of 50 cm⁻¹ from zero, the shares of the heat are 56, 10, 8, 6, 5, 3, 1, 1, 2 and 2%, with 5% above 500. By branch, counted from the lowest at each wavevector, the first 6 carry 11, 35, 11, 3, 1 and 1%, and the other 72 together 37%.", "These are the 8 modes with the largest shares of the heat on this mesh of 210 wavevectors, each with its number of equivalent wavevectors, its frequency, speed and lifetime, and their joint share: branch 2 at q = (0, 0, 1/5), ×2, 18 cm⁻¹, 2.8 km/s, 12 ps, 7.4%; branch 2 at q = (1/7, 0, 0), ×2, 19 cm⁻¹, 2.6 km/s, 8.1 ps, 5.4%; branch 2 at q = (0, 1/3, 0), ×2, 30 cm⁻¹, 2.7 km/s, 4.5 ps, 4.9%; branch 3 at q = (1/7, 0, 0), ×2, 41 cm⁻¹, 5.2 km/s, 1.8 ps, 4.9%; branch 3 at q = (0, 0, 1/5), ×2, 37 cm⁻¹, 5.3 km/s, 1.7 ps, 4.1%; branch 2 at q = (1/7, 1/3, 0), ×4, 35 cm⁻¹, 2.4 km/s, 1.7 ps, 2.1%; branch 2 at q = (1/7, 1/3, 1/5), ×4, 38 cm⁻¹, 2.2 km/s, 2.3 ps, 2.1%; branch 2 at q = (1/7, 0, 1/5), ×2, 27 cm⁻¹, 2.8 km/s, 3.2 ps, 2.1%. The modes nearest Γ also stand for the longer waves that the mesh misses, so their shares, and those of the lowest frequencies, depend on the mesh. The four-phonon rates are sampled at random, so the lifetime and share of a mode that is scattered mostly that way can be far off.", "It would be 14% higher without four-phonon scattering, the same with one isotope of each element, and the same by relaxation times. Tunnelling between modes gives 79% of it, or 0.67 W/(m K), which is left out of the shares of the heat above. Our own correction for the longest sound waves, which phono3py's mesh samples poorly, gives 3% of the conductivity. In grains of 100 nm, whose walls scatter every phonon, it is 0.83 W/(m K), or 99% as much. That includes 0.67 W/(m K) of tunnelling, which was calculated again with the walls' scattering added to the modes' widths. Of the heat in those grains, tunnelling aside, half is carried below 43 cm⁻¹ and nine tenths below 366, and the lowest three branches carry 55%. With tunnelling, the conductivity within such a grain is 0.84 W/(m K) along a, 0.79 along b and 0.85 along c. Tunnelling isn't calculated again for the mean values without four-phonon scattering and with one isotope of each element, but is held at 0.67 W/(m K).", "By the fitted force constants, the lowest optical mode at Γ is 46 cm⁻¹, with 45% of its kinetic energy on O (33% on O3), 34% on Ba and 19% on Fe; and the lowest mode of the waves that double the cell, at q = (1/2, 1/2, 1/2), is 25 cm⁻¹, with 70% of its kinetic energy on Ba and 21% on O (11% on O3). Under 40 cm⁻¹ the fit can be off by tens of cm⁻¹, and can hide a weak instability. A mode can be low because its atoms are heavy, so these shares needn't show which atom is held most loosely.", "At 600 K its phonons are strongly damped. Heat then also shifts their frequencies, which is left out, and can change the value by a third or more.", "A separate calculation of its harmonic spectrum, by frozen waves, found no imaginary mode at its own wavevectors.", "The remaining notes are on the crystal's structure and ground state.", "The crystal's relaxation began in space group P31c with 26 atoms in the primitive cell, and didn't keep that symmetry.", "Started from a learned potential's guess instead, DFT relaxes the crystal into another form, with space group Cc and 13.99 Å³ per atom, which is 3 meV per atom lower.", "The lowest calculated mixture of competing phases rests on the fitted energy of Fe, with which that metal's compounds are usually off by 0.1 eV for each of its atoms, and seldom by over 0.3. Alloys and other metal-rich compounds of Fe are left out in r²SCAN+U, and one of them might lower the mixture."]}, "run_times": {"this_property": ["Drawing of randomly displaced supercells: 9 s on 4 vCPUs (AMD EPYC).", "r²SCAN+U single point, 72 runs (spin-polarised): from 2.6 min (156 atoms, 6 k-points) to 30 min (260 atoms, 6 k-points) on 16 vCPUs (AMD EPYC), summing to 12 h.", "r²SCAN+U single point (260 atoms, 2×2×2 k-mesh, spin-polarised): 19 min on 32 vCPUs (AMD EPYC).", "r²SCAN+U single point, with its SCF unconverged (156 atoms, 6 k-points, spin-polarised): 4.1 h on 16 vCPUs (AMD EPYC).", "r²SCAN+U single point (156 atoms, 6 k-points, spin-polarised): 96 min on 32 vCPUs (Intel Xeon).", "PBEsol+U single point, 3 runs (52 atoms, spin-polarised): from 29 s (16 k-points) to 76 s (60 k-points) on 16 vCPUs (AMD EPYC), summing to 2.5 min.", "PBEsol+U search for the lowest filling of the orbitals (52 atoms, 4 k-points, spin-polarised, light settings): 3.1 min on 16 vCPUs (AMD EPYC).", "PBEsol+U relaxation (52 atoms, 16 k-points, spin-polarised, 10 steps): 1.7 min on 16 vCPUs (AMD EPYC).", "PBEsol+U single point with band energies, 2 runs (52 atoms, 60 k-points, spin-polarised): 2.7 min (bands at 64 k-points) and 2.8 min (bands at 56 k-points) on 16 vCPUs (AMD EPYC).", "PBEsol+U DFPT permittivity and Born charges with their ground state (52 atoms, 45 k-points, further k-points of its own for the field's response, spin-polarised): 15 min on 16 vCPUs (AMD EPYC).", "phono3py and FourPhonon, phonon Boltzmann transport with three-phonon scattering and randomly sampled four-phonon processes, after a fit of force constants to given forces (26 atoms, 210 three-phonon q-points): 36 min on 16 vCPUs (AMD EPYC).", "Together these used 334 vCPU-hours."]}}